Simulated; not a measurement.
{"formula": "K2HgSnS4", "space_group": "C2", "property": "electric field gradients and quadrupole couplings", "method": {"name": "r²SCAN+rVV10", "program": "dft", "known_error": "These runs use's own PAW data, which differ from the ground state's."}, "notes": ["The gradients are for atoms at rest. Vzz is the tensor's principal value of largest size. A coupling is the size of eQVzz/h, for the isotope's tabulated quadrupole moment Q (Stone, IAEA, INDC(NDS)-0833, 2021). A site's number counts its element's sites in the structure's order.", "Spin–orbit coupling is left out, which can move the gradients at and beside Hg and Sn. In our tests it moved some heavy elements' by next to nothing, and Bi's in Bi₂Se₃ by over half.", "We haven't compared a gradient at Hg with measurement, so the known error doesn't cover it.", "The remaining notes are on the crystal's structure and ground state.", "The gap in r²SCAN+rVV10 is typically 20 to 30% too narrow, by our tests."], "caution": "The crystal's structure or ground state is in some doubt; see the notes after the results.", "structure": {"cell": {"a": 10.028, "b": 8.084, "c": 7.061, "beta": 131.51}, "sites": [["K", "2a", 0, 0, 0], ["K", "2b", 0, 0.8764, 0.5], ["Hg", "2a", 0, 0.5371, 0], ["Sn", "2b", 0, 0.3649, 0.5], ["S", "4c", 0.1685, 0.5462, 0.4454], ["S", "4c", 0.2023, 0.2273, 0.8935]], "relaxed_in": "r²SCAN+rVV10", "starting_structure": "a calculated one from the Alexandria database"}, "values": {"sites": {"K1": {"Vzz_1e21_V_per_m2": -1.0, "asymmetry": 0.14, "isotope": "39K", "quadrupole_coupling_size_MHz": 1.46, "highest_NQR_line_MHz": 0.733}, "K2": {"Vzz_1e21_V_per_m2": 1.2, "asymmetry": 0.22, "isotope": "39K", "quadrupole_coupling_size_MHz": 1.75, "highest_NQR_line_MHz": 0.88}, "Hg": {"Vzz_1e21_V_per_m2": -54.8, "asymmetry": 0.31, "Vzz_axis": "towards a neighbouring S", "isotope": "201Hg", "quadrupole_coupling_size_MHz": 513, "highest_NQR_line_MHz": 260}, "Sn": {"Vzz_1e21_V_per_m2": -12.0, "asymmetry": 0.24}, "S1": {"Vzz_1e21_V_per_m2": -13.5, "asymmetry": 0.72, "isotope": "33S", "quadrupole_coupling_size_MHz": 22.6, "highest_NQR_line_MHz": 12.2}, "S2": {"Vzz_1e21_V_per_m2": 15.4, "asymmetry": 0.11, "isotope": "33S", "quadrupole_coupling_size_MHz": 25.9, "highest_NQR_line_MHz": 13.0}}}, "ground_state": {"method": "r²SCAN+rVV10", "program": "dft", "energy_above_hull_meV_per_atom": 0, "magnetic_order": "none"}, "notes_on_the_results": {"notes": ["The remaining notes are on the crystal's structure and ground state.", "The crystal's relaxation moved far from the starting structure."]}, "run_times": {"this_property": ["r²SCAN+rVV10 single point with electric field gradients (8 atoms, 180 k-points): 46 s on 4 vCPUs (Intel Xeon)."]}}